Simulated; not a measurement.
{"formula": "Pt2ZnGa", "space_group": "P4/mmm", "property": "plasma frequency and Fermi velocity", "method": {"name": "r²SCAN", "program": "The DFT code and BoltzTraP2 26.3.1", "known_error": "In our tests on 28 metals, its plasma frequencies missed the measured ones by 13% in the median and were mostly too high, most of all in the magnets Fe and FeSn, at 1.7 and 2.6 times the measured."}, "notes": ["BoltzTraP2 interpolated the bands from 320 irreducible k-points. The sums over the Fermi surface are at 300 K, without spin–orbit coupling. The plasma frequency is Drude's, unscreened. All electrons are taken to have one mean free path λ, which isn't calculated. Correlations that make electrons heavier are left out."], "values": {"plasma_frequency_eV": 7.57, "rms_fermi_velocity_1e5_m_per_s": 12.5, "resistivity_times_mean_free_path_1e-16_ohm_m2": 11.2, "lowest_plasma_frequency_eV": 6.25, "highest_plasma_frequency_eV": 9.68, "resistivity_times_mean_free_path_along_best_axis_1e-16_ohm_m2": 6.85, "resistivity_times_mean_free_path_along_worst_axis_1e-16_ohm_m2": 16.4}, "structure": {"cell": {"a": 4, "c": 3.604}, "sites": [["Pt", "2e", 0, 0.5, 0.5], ["Zn", "1a", 0, 0, 0], ["Ga", "1c", 0.5, 0.5, 0]], "relaxed_in": "r²SCAN", "starting_structure": "a calculated one, made by putting other elements into a structure from the Materials Project or the Crystallography Open Database and relaxing it with the learned potential PET-OMat"}, "ground_state": {"method": "r²SCAN", "program": "dft", "energy_above_hull_meV_per_atom": 58, "magnetic_order": "none"}, "notes_on_the_results": {"notes": ["The plasma frequency is 6.25 eV in the ab plane and 9.68 along c, with a root mean square of 7.57. On their own k-mesh, these sums have 0.20 states per eV and atom at the Fermi level.", "The resistivity times λ is 16.4 × 10⁻¹⁶ Ω m² in the ab plane and 6.85 along c, with a harmonic mean of 11.2."]}, "run_times": {"this_property": ["r²SCAN single point with band energies, 3 runs (4 atoms, 768 k-points): from 6 s (bands at 320 k-points) to 9 s (bands at 125 k-points) on 4 vCPUs (AMD EPYC), summing to 22 s.", "BoltzTraP2, band interpolation and Boltzmann transport, 2 runs (4 atoms, 3 bands): 9 s (125 irreducible k-points) and 11 s (320 irreducible k-points) on 4 vCPUs (AMD EPYC).", "Together these used 2.8 vCPU-minutes."]}}